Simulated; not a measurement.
{"formula": "AgAl6", "space_group": "R-3", "property": "Bader charges", "method": {"name": "r²SCAN, with Bader's analysis of the density", "program": "our DFT code", "known_error": "In our tests on over 100 crystals, our DFT code's and VASP's mean charges of an element differed by 0.01 e in the median, and by about 0.3 e at most, in perchlorates, where our DFT code's match a calculation with all the electrons."}, "notes": ["A Bader charge is not an oxidation state: in a salt it's usually smaller, and in an alloy it also counts how the atoms share the space.", "Our own script averages the atoms' charges, and gives any maximum of the density on a bond between two like atoms of a non-metal or metalloid to those atoms.", "Electrons between the atoms, as in an electride, count as an atom's unless the density has a maximum there."], "caution": "The crystal's structure or ground state is in some doubt; see the notes after the results.", "structure": {"cell": {"a": 7.516, "c": 6.97}, "sites": [["Ag", "3a", 0, 0, 0], ["Al", "18f", 0.0485, 0.2377, 0.6643]], "relaxed_in": "r²SCAN", "starting_structure": "a calculated one from the Alexandria database"}, "values": {"mean_charges_e": {"Ag": -1.06, "Al": 0.18}, "mean_basin_volumes_Å3": {"Ag": 21.4, "Al": 15.4}}, "ground_state": {"method": "r²SCAN", "program": "our DFT code", "energy_above_hull_meV_per_atom": 45, "magnetic_order": "none"}, "notes_on_the_results": {"notes": ["The remaining notes are on the crystal's structure and ground state.", "Another structure of this formula, one from Alexandria in space group R-3m, lies 33 meV per atom below the crystal."]}, "run_times": {"this_property": ["Our DFT code, r²SCAN single point with Bader charges (7 atoms, 10×10×10 k-mesh): 27 s on 4 vCPUs (Intel Xeon)."]}}